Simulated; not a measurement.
{"formula": "La3Mg2Pd3", "space_group": "P6_3/mcm", "property": "electric field gradients and quadrupole couplings", "method": {"name": "r²SCAN", "program": "our DFT code", "known_error": "In our tests on 74 crystals, 83 quadrupole couplings of various elements lay typically 10% from the measured ones, and within 25% four times in five, though small ones can be far off."}, "notes": ["The gradients are for atoms at rest. Vzz is the tensor's principal value of largest size. A coupling is the size of eQVzz/h, for the isotope's tabulated quadrupole moment Q (Stone, IAEA, INDC(NDS)-0833, 2021).", "The gradient at Pd is what is left of large parts that cancel. In our repeats of gradients over 0.3 × 10²¹ V/m² that passed our other checks, our DFT code's and VASP's sizes differed by over a quarter at 3 of 36 sites of Pd and 12 of 55 of Pt."], "caution": "Some of these results are doubtful; see the notes after them.", "values": {"sites": {"La": {"Vzz_1e21_V_per_m2": -6.16, "asymmetry": 0.5, "Vzz_axis": "at right angles to c (towards a neighbouring Pd)", "isotope": "139La", "quadrupole_coupling_size_MHz": 30.7, "highest_NQR_line_MHz": 6.41}, "Mg": {"Vzz_1e21_V_per_m2": 0.04}, "Pd": {"Vzz_1e21_V_per_m2": 12.3, "asymmetry": 0.12, "isotope": "105Pd", "quadrupole_coupling_size_MHz": 196, "highest_NQR_line_MHz": 58.7}}}, "structure": {"cell": {"a": 8.653, "c": 6.008}, "sites": [["La", "6g", 0.2713, 0, 0.25], ["Mg", "4d", "1/3", "2/3", 0], ["Pd", "6g", 0.601, 0, 0.25]], "relaxed_in": "r²SCAN", "starting_structure": "a calculated one from the Alexandria database"}, "ground_state": {"method": "r²SCAN", "program": "our DFT code", "energy_above_hull_meV_per_atom": 48, "magnetic_order": "none"}, "notes_on_the_results": {"notes": ["At Mg and Pd, a coarser mesh of k-points may change the gradient by up to a quarter, or by 0.04 × 10²¹ V/m² where it is small.", "At Mg the asymmetry comes out as 0.00, and 25Mg's coupling and highest NQR line as 0.18 and 0.054 MHz. Only Vzz is given as a value, and it shows only that the gradient is near zero, since in a metal so small a one may be mostly the k-mesh's noise."]}, "run_times": {"this_property": ["Our DFT code, r²SCAN single point with electric field gradients (16 atoms, 704 k-points): 18 s on 16 vCPUs (AMD EPYC).", "Our DFT code, r²SCAN single point with electric field gradients (16 atoms, 288 k-points): 21 s on 4 vCPUs (AMD EPYC).", "Together these used 6.2 vCPU-minutes."]}}